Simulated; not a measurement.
{"formula": "Zr2VAl3", "space_group": "R-3m", "property": "phonon-limited electrical resistivity", "method": {"name": "An attempt at harmonic phonons and their coupling to each spin's electrons by linear response in PBEsol, without spin–orbit coupling, and then at the Boltzmann equation with the spins held as they came out, whose result our own script scales to the converged plasma energies", "program": "dft"}, "notes": ["Magnons and disorder of the spins are left out. They add to the resistivity and mix the two spins' currents, the more so the nearer the ordering temperature is, which isn't calculated here.", "These numbers are for spins that are held in order, which can itself make directions differ. If the real crystal orders only below 300 K, or not at all, then at 300 K its current isn't polarised, and any disordered moments may scatter more than the phonons do.", "It's in PBEsol since we don't run r²SCAN's linear response on magnets.", "The remaining notes are on the crystal's structure and ground state.", "r²SCAN can give a metal moments that are too large, or that the real one lacks, and can choose the wrong order."], "caution": "Some of these results are doubtful; see the notes after them.", "structure": {"cell": {"a": 5.332, "c": 13.079}, "sites": [["Zr", "6c", 0, 0, 0.3724], ["V", "3a", 0, 0, 0], ["Al", "9d", 0.5, 0, 0.5]], "relaxed_in": "r²SCAN", "starting_structure": "a calculated one from the Alexandria database"}, "values": {"resistivity_300K_microohm_cm": null}, "ground_state": {"method": "r²SCAN", "program": "dft", "energy_above_hull_meV_per_atom": 0, "magnetic_order": "antiferromagnetic"}, "notes_on_the_results": {"notes": ["No value is given. PBEsol loses or turns 43% of its moments, so the response would be of another state than the ground state's. Either state may be the real one.", "It is a semimetal or a poor metal, with a plasma energy of 1.16 eV and 0.34 states per eV per atom in PBEsol for both spins together, whose few or slow carriers depend too much on the functional and the mesh. Its Fermi surface has features that are too fine for the mesh. The run's numbers follow all the same. They may be far off.", "The DFT code relaxed the crystal again in PBEsol, starting from the ground state's magnetic order, where its volume is 3.1% smaller. The moments within its atoms' spheres are 44% below the ground state's. Linear response gave its harmonic phonons and their coupling to each spin's electrons, on a mesh that stands for a supercell 15 Å wide.", "With the spins held as they came out, the Boltzmann equation gives a perfect crystal 92.7 μΩ cm from phonons at 300 K, as the inverse of its mean conductivity. It is 137 in the plane of a and b, and 56.3 along c. The mean free path, weighted by the current, is 11.8 nm.", "Carriers, in PBEsol: those of each spin have a plasma energy of 0.82 eV and 0.17 states per eV per atom, with λ = 0.17 and λ_tr = 0.16. λ_tr counts each collision by how much it turns the current.", "The two spins conduct alike along every direction, so the current isn't polarised.", "By Drude's formula, the resistivity is scaled from the plasma energies on the Fermi surface's mesh to the converged ones. On half as many points along each axis of that mesh, it differs by up to 20%. For a spin that carries much of the current, the density of states on the mesh for the Fermi surface is 20% above the converged one, so λ is probably about as much too high. The phonons' own mesh wasn't refined. At q = (0, 0, 0.75) and q = (0, 0.5, 0.25) in the reciprocal axes of the cell that is given, where a distortion would double the magnetic cell, the phonons are merely interpolated, so an instability there could be missed."], "on_the_method": {"known_error": "It leaves out magnons and disorder of the spins, and in our tests it gave 0.24 to 0.79 times the measured resistivities of seven magnets that are ordered at 300 K, and Fe's current a polarisation of 21%, against 77% measured in a film (arXiv:2412.20531). Those runs had passed the checks that this one failed."}}, "run_times": {"this_property": ["PBEsol single point (12 atoms, 49 k-points, spin-polarised): 5 s on 4 vCPUs (AMD EPYC).", "PBEsol single point (12 atoms, 500 k-points, spin-polarised): 10 s on 16 vCPUs (Intel Xeon).", "PBEsol relaxation (12 atoms, 196 k-points, spin-polarised, 6 steps): 8 s on 16 vCPUs (Intel Xeon).", "PBEsol DFPT electron–phonon coupling with its ground state and Boltzmann resistivity (12 atoms, 128 k-points, 16-point q-mesh, 3,456-point fine k- and q-mesh, spin-polarised): 28 min on 60 vCPUs (Intel Xeon).", "Together these used 29 vCPU-hours."]}}